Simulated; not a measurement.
{"what": "The passage of one Li atom through graphene with a divacancy whose 4 rim atoms each carry one H.", "series": ["Metals through graphene with a divacancy whose 4 rim atoms each carry one H (the metal changes)", "Li through openings in graphene (the opening changes)"], "method": "Plane-wave PAW DFT in our DFT code, with a smooth cutoff about 510 eV, Gaussian smearing of 0.05 eV, a dipole correction and a search for lower electronic states at each minimum and top. Structures, and every value that names no other method, are from r²SCAN+rVV10 on a shifted 2×2 k-mesh, at its own lattice constant. The values of HSE06+rVV10, rev-vdW-DF2, RPBE are single points at those structures, and not their own minima or saddles. HSE06's rVV10 has our DFT code's own fitted damping. RPBE has no dispersion. Each value under energies includes the change that r²SCAN+rVV10 gave on a shifted 4×4 k-mesh. The periodic cell is neutral, with one guest, and the sheet free-standing, with no substrate, metal film or field. Energies are static, with no zero-point or thermal terms, and with collinear spin and no spin–orbit coupling.", "search": "The learned potential PET-MAD-S 1.6 proposed the structures: it dropped the atom on up to ten spots of each face (or of one, where they're alike) and put it at 16 random places in the sheet, all within 2.5 Å of the defect's middle, and relaxed 4 ways through, of which 1 had its minima relaxed in DFT. The minima and tops given here were then relaxed in r²SCAN+rVV10, with every atom free and the cell fixed, the tops by a climbing elastic band. The atom was also dropped into the widest channel in r²SCAN+rVV10 itself. The path is the lowest over all those hops, which may be joined through copies by symmetry. Hops that looked far lower than the highest weren't climbed. No path was tried on which the atom stays behind in place of one of the sheet's, so a lower route may exist. The landings and the path were chosen on the coarser k-mesh. In choosing the deepest minimum, two more within 0.15 eV of the lowest were also compared on the finer one.", "lab_check": "The barriers are unchecked, as we found no measured one for a metal's passage through a known opening. Against related measurements, mostly on supported sheets or bulk crystals, r²SCAN+rVV10 missed two of our marks. Taking a top under the free atom's energy plus 0.3 eV as passable, it gave 4 of 5 reported outcomes (3 of them inferred with DFT's help), but not the only one that was blocked, Au at bilayer silica. For K on graphene it gave a binding 46% (0.46 eV) stronger, and a height just over 7% lower, than those on graphite, against marks of 25% and 7%. It met our marks on 6 bond lengths in graphene's holes (1.2% off on average; 4 are EXAFS fits of N-doped carbon powders) and on adatoms' sites and magnetism (5 of 6 right, but not Co's site).", "known_errors": "The search can miss a lower path or minimum. A second one, with other random starts and twice the effort, moved 5 of 58 random cases' barriers by over 0.1 eV: one down by 0.4 eV (53%), and four up by 8 to 14%. Another learned potential led DFT to a barrier over 0.1 eV lower in 2 of 27 (by 4 to 5%), and to such a deeper minimum in 1 of 28 (by 7% of its binding). Cells about twice as large moved 10 barriers by 0.05 eV on average (1.5% of their mean, but 45% of the smallest), and their binding energies by up to 7%, though the cases that depend most on the k-mesh weren't among them. In 4 cases VASP, on the same structures, differed by up to 0.02 eV in the barrier (at most 8%) and up to 0.13 eV in the binding energy (29% of that one).", "definitions": "A minimum counts if the guest has pulled none of the sheet's atoms from its place and lies within 3.3 Å of the defect's axis, or else only where no other was found. A landing is the lowest such one that an atom dropped from that side relaxed into, which can lie within the sheet, or at which the proposed paths stopped at over 0.5 Å from the middle on that side, if the way from there has the same top. A barrier is the path's top over that landing, so it leaves out the energy to get away again afterwards. The binding energy is the free atom's and the empty sheet's, less that of the deepest minimum that counts, which needn't lie on the path. A height is over the sheet's middle plane, as that lies about the atom. The solid metal is bcc Li.", "empty_sheet": {"cell": "C70H4", "unstrained_lattice_constant_A": 2.455, "faces_are_alike": true, "widest_straight_channel_radius_to_the_nuclei_A": 1.35, "buckling_A": 1.16, "cell_moment_muB": {"r²SCAN+rVV10": 0.0, "HSE06+rVV10": 0.0, "rev-vdW-DF2": 0.0, "RPBE": 0.0}, "work_function_of_the_upper_face_eV": 4.27, "about": "This is the lowest form that was found from starts near the plain cut. One whose atoms have hopped to other sites could be lower.", "largest_move_as_the_opening_relaxed_A": 1.48}, "free_atom_moment_muB": {"r²SCAN+rVV10": 1.0, "HSE06+rVV10": 1.0, "rev-vdW-DF2": 1.0, "RPBE": 1.0}, "energies": {"barrier_from_above_eV": {"r²SCAN+rVV10": 0.66, "HSE06+rVV10": 0.73, "rev-vdW-DF2": 0.59, "RPBE": 0.48}, "binding_energy_eV": {"r²SCAN+rVV10": 1.49, "HSE06+rVV10": 1.45, "rev-vdW-DF2": 1.4, "RPBE": 1.11}, "top_over_the_free_atom_eV": {"r²SCAN+rVV10": -0.83, "HSE06+rVV10": -0.72, "rev-vdW-DF2": -0.81, "RPBE": -0.64}, "deepest_minimum_over_the_solid_metal_eV": {"r²SCAN+rVV10": 0.13}, "top_over_the_solid_metal_eV": {"r²SCAN+rVV10": 0.79}, "deepest_minimum_over_an_adatom_on_the_perfect_sheet_eV": {"r²SCAN+rVV10": -0.11, "HSE06+rVV10": -0.13, "rev-vdW-DF2": -0.09, "RPBE": -0.08}, "top_over_an_adatom_on_the_perfect_sheet_eV": {"r²SCAN+rVV10": 0.55, "HSE06+rVV10": 0.6, "rev-vdW-DF2": 0.5, "RPBE": 0.39}}, "agreement": {"barrier_from_above": "The 4 functionals span 0.25 eV (38% of r²SCAN+rVV10's value), and agree on the sign.", "binding_energy": "The 4 functionals span 0.38 eV (26% of r²SCAN+rVV10's value), and agree on the sign.", "top_over_the_free_atom": "The 4 functionals span 0.19 eV (23% of r²SCAN+rVV10's value), and agree on the sign."}, "rates": {"about": "log₁₀ of the passages a second of an atom at the upper landing, by Arrhenius's law with an assumed, and not calculated, attempt frequency of 10¹³ per second. It leaves out getting away on the far side, and the atom's leaving by easier ways.", "at_100_C": {"r²SCAN+rVV10": 4.1, "HSE06+rVV10": 3.1, "rev-vdW-DF2": 5.0, "RPBE": 6.5, "spread_in_decades": 3.4}, "at_400_C": {"r²SCAN+rVV10": 8.1, "HSE06+rVV10": 7.5, "rev-vdW-DF2": 8.6, "RPBE": 9.4, "spread_in_decades": 1.9}}, "landing_from_above": {"height_A": 1.66, "nearest_neighbours_A": {"C": [2.19, 2.21, 2.21, 2.23, 2.29, 2.3]}, "guest_hirshfeld_moment_muB": 0.0, "guest_bader_charge_e": 0.92, "largest_move_of_a_sheet_atom_A": 0.07, "cell_moment_muB": {"r²SCAN+rVV10": 0.0, "HSE06+rVV10": 1.0, "rev-vdW-DF2": 0.0, "RPBE": 0.0}, "about_the_moments": "On so coarse a k-mesh a hybrid can give a sheet with little or no gap a false moment.", "work_function_of_the_upper_face_eV": 3.2}, "top_of_the_path": {"height_A": -0.0, "nearest_neighbours_A": {"H": [1.73, 1.73, 1.73, 1.73], "C": [2.12, 2.12, 2.12, 2.12]}, "guest_hirshfeld_moment_muB": 0.02, "guest_bader_charge_e": 0.88, "largest_move_of_a_sheet_atom_A": 0.41, "cell_moment_muB": {"r²SCAN+rVV10": 0.99, "HSE06+rVV10": 1.0, "rev-vdW-DF2": 0.43, "RPBE": 0.73}, "about_the_moments": "On the finer k-mesh r²SCAN+rVV10 gives the cell 0.2 μB, so these moments, and the splitting of any levels, come partly from the coarser one.", "work_function_of_the_upper_face_eV": 3.81, "energy_of_bending_the_sheet_alone_eV": 0.71}, "path": {"about": "From above to below, in r²SCAN+rVV10, without the finer mesh. Energies count from the landing from above, and the images' include the smearing's entropy.", "steps": [{"minimum_eV": 0.0, "height_A": 1.66, "nearest_neighbours_A": {"C": [2.19, 2.21, 2.21, 2.23, 2.29, 2.3]}}, {"hop": "climbed", "top_eV": 0.18, "images_height_A": [1.66, 1.73, 1.82, 1.68, 1.6], "images_eV": [0.0, 0.07, 0.18, 0.12, 0.1], "images_cell_moment_muB": [0.8, 1.0, 1.0, 1.0, 1.0]}, {"minimum_eV": 0.09, "height_A": 1.6, "nearest_neighbours_A": {"C": [2.12, 2.13, 2.29, 2.31]}}, {"hop": "climbed", "top_eV": 0.61, "images_height_A": [1.6, 1.27, 0.75, -0.0, -0.52, -1.2, -1.6], "images_eV": [0.1, 0.24, 0.53, 0.61, 0.58, 0.3, 0.1], "images_cell_moment_muB": [1.0, 1.0, 1.0, 1.0, 1.0, 1.0, 1.0]}, {"minimum_eV": 0.09, "height_A": -1.6, "nearest_neighbours_A": {"C": [2.12, 2.13, 2.29, 2.31]}}, {"hop": "a copy of another by symmetry", "top_eV": 0.18, "images_height_A": [-1.6, -1.68, -1.82, -1.73, -1.66], "images_eV": [0.1, 0.12, 0.18, 0.07, 0.0], "images_cell_moment_muB": [1.0, 1.0, 1.0, 1.0, 0.8]}, {"minimum_eV": 0.0, "height_A": -1.66, "nearest_neighbours_A": {"C": [2.19, 2.21, 2.21, 2.23, 2.29, 2.3]}}], "crosses_this_far_from_the_axis_A": 0.0}, "structures": {"about": "Cartesian positions in Å, from r²SCAN+rVV10, of the guest and of 24 of the sheet's atoms about its way.", "cell": [[14.728, 0.0, 0.0], [-7.364, 12.755, 0.0], [0.0, 0.0, 14.0]], "empty": ["C -1.83 2.49 0.25", "C -0.61 1.87 0.58", "C -1.84 3.91 0.16", "C 0.61 -1.87 -0.58", "C 1.83 -2.49 -0.25", "C 1.92 0.40 0.58", "C 3.07 -0.34 0.25", "C 0.61 2.52 0.52", "C 1.87 1.79 0.52", "C 0.62 3.92 0.30", "C 3.05 -1.76 0.00", "C 4.30 0.36 0.16", "C 3.08 2.50 0.30", "C -3.08 -2.50 -0.30", "C -3.07 0.34 -0.25", "C -1.92 -0.40 -0.58", "C -3.05 1.76 0.00", "C -0.62 -3.92 -0.30", "C -1.87 -1.79 -0.52", "C -0.61 -2.52 -0.52", "H -1.04 0.14 -0.86", "H -0.64 0.83 0.86", "H 1.04 -0.14 0.86", "H 0.64 -0.83 -0.86"], "landing_from_above": ["Li 0.43 -2.96 1.33", "C -1.82 2.48 0.25", "C -0.61 1.87 0.58", "C -1.83 3.91 0.17", "C 0.61 -1.86 -0.60", "C 1.84 -2.48 -0.28", "C 1.92 0.41 0.57", "C 3.07 -0.33 0.24", "C 0.62 2.52 0.53", "C 1.88 1.80 0.53", "C 0.62 3.92 0.32", "C 3.05 -1.75 0.00", "C 4.30 0.37 0.17", "C 3.09 2.50 0.32", "C -3.09 -2.50 -0.31", "C -3.06 0.34 -0.24", "C -1.92 -0.40 -0.58", "C -3.04 1.76 0.01", "C -0.63 -3.93 -0.34", "C -1.89 -1.79 -0.54", "C -0.63 -2.52 -0.56", "H -1.04 0.14 -0.87", "H -0.63 0.83 0.84", "H 1.01 -0.11 0.80", "H 0.62 -0.82 -0.85"], "top_of_the_path": ["Li 0.00 0.00 0.00", "C -1.84 2.49 0.29", "C -0.64 1.89 0.72", "C -1.84 3.91 0.18", "C 0.64 -1.89 -0.72", "C 1.84 -2.49 -0.29", "C 1.96 0.39 0.72", "C 3.08 -0.35 0.29", "C 0.61 2.52 0.66", "C 1.88 1.79 0.66", "C 0.62 3.91 0.38", "C 3.05 -1.76 0.00", "C 4.30 0.36 0.18", "C 3.08 2.50 0.38", "C -3.08 -2.50 -0.38", "C -3.08 0.35 -0.29", "C -1.96 -0.39 -0.72", "C -3.05 1.76 0.00", "C -0.62 -3.91 -0.38", "C -1.88 -1.79 -0.66", "C -0.61 -2.52 -0.66", "H -1.19 0.20 -1.24", "H -0.77 0.93 1.23", "H 1.19 -0.20 1.23", "H 0.77 -0.94 -1.24"]}, "run_times": ["relaxation with r²SCAN+rVV10 in our DFT code (2 atoms): 4 s on 8 vCPUs (AMD EPYC).", "starting structures, relaxed by the learned potential PET-MAD-S 1.6 (74 atoms): 76 s on 4 vCPUs (AMD EPYC).", "r²SCAN+rVV10 relaxations in our DFT code, with searches for lower electronic states, 17 runs (74 to 75 atoms): 94 to 396 s each on 16 vCPUs (AMD EPYC).", "a search for resting places and paths, by the learned potential PET-MAD-S 1.6 (75 atoms): 308 s on 8 vCPUs (AMD EPYC).", "r²SCAN+rVV10 climbing elastic band in our DFT code, with a search for lower electronic states at its top, 2 runs (75 atoms): 665 to 829 s each on 16 vCPUs (AMD EPYC).", "single points in our DFT code, with searches for lower electronic states, by r²SCAN+rVV10, rev-vdW-DF2, RPBE, 6 runs (1 to 75 atoms): 37 to 711 s each on 16 vCPUs (AMD EPYC, AMD EPYC 9755, Intel Xeon 6975P-C).", "HSE06+rVV10 single point in our DFT code, started from r²SCAN+rVV10's, with searches for lower electronic states, 3 runs (74 to 75 atoms): 33 to 50 s each on one H200.", "single points in our DFT code, with searches for lower electronic states, by r²SCAN+rVV10 (74 atoms): 161 s on 16 vCPUs (AMD EPYC).", "HSE06+rVV10 single point in our DFT code, started from r²SCAN+rVV10's, with searches for lower electronic states (1 atoms): 12 s on one H100.", "r²SCAN+rVV10 relaxation of the solid metal in our DFT code (1 atoms): 8 s on 8 vCPUs (AMD EPYC)."]}